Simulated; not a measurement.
{"step": "the O vacancy + H₂ → 2 H on its cations", "site": "a vacancy of O", "place": "2.7 Å into the SnO from interface 1, SnO(001) under amorphous Al₂O₃", "stack": "amorphous Al₂O₃ on SnO(001)", "series": ["the reactions of one O vacancy (at O89, a vacancy of O) in a stack of amorphous Al₂O₃ on SnO(001), by the reagent", "the step the O vacancy + H₂ → 2 H on its cations, at the O vacancy of SnO in a stack of amorphous Al₂O₃ on SnO(001), by its depth at interface 1, SnO(001) under amorphous Al₂O₃"], "model": "The clean cell has 221 atoms and is 10.7 × 10.7 Å in the plane. It repeats 15 Å of SnO and 13 Å of amorphous Al₂O₃, with no vacuum. The periodic stack has 15 Å of SnO(001), at its own lattice, and 13 Å of amorphous Al₂O₃, with two abrupt interfaces and no hydrogen. The glass was melted and quenched between the crystal's faces, with springs to keep the crystal whole, on the learned potential NEP89, and then annealed on the learned potential PET-MAD, while a restraint kept the layers from polarising along the normal. This one was chosen from 8 that r²SCAN+rVV10 relaxed, by their energies, gaps, built-in fields and odd coordinations. r²SCAN+rVV10 aged it by keeping whichever of 350 local disturbances lowered it, and relaxed its atoms and its period. Every Sn keeps its four O neighbours, and the outer ones' lone pairs face the glass. Three of those bond to Al, at 2.65 to 2.96 Å, and no other bond crosses. The disorder of so small a cell leaves a built-in field of about 0.2 V/nm in the SnO, in r²SCAN+rVV10. It is one model of many possible local structures.", "method": "Plane-wave PAW DFT in our DFT code, with waves that fade out about a cutoff of 510 eV and end at 561, the one k-point (¼, ¼, ¼) and 0.01 eV of Gaussian smearing. A model of springs sketched routes for this step, with its possible partners and the sides from which they meet. A learned potential followed those, and proposed 2 routes. The meta-GGA r²SCAN took a single point at each one's top, and relaxed the ends of each, with all atoms free in a fixed lattice. It ran a climbing-image nudged elastic band of five inner images on 2 of them, and the one with about the lowest top is given, with a preference for the named bonds and for low ends. The screened hybrid HSE06 then relaxed that route's ends and band again. The values in the double range-separated hybrid HISS are single points on HSE06's structures. The values in the GGA RPBE are single points on r²SCAN's structures. In this stack r²SCAN has rVV10 and HSE06 has D3(BJ), and the others have no dispersion. The periodic images of each stage's fitted dipole are removed by this study's own model of layered dielectrics. Every functional's start, top and end were solved with a search for lower electronic states. This is one step at one site of one model, and another mechanism can be lower. The energies have no vibrations, tunnelling or temperature.", "known_errors": "Against 10 measured activation energies of H₂'s reaction with dangling bonds and of the H's loss, with zero-point terms, HSE06 was 0.35 eV off on average (16% of their size). That missed our marks, but beat predicting no change between like cases. The others' mean misses were: HISS 0.36 eV (17%), r²SCAN 0.39 eV (18%). At the Si and Ge of a channel, its barriers counted from H₂ in the gas were on average 0.33 eV too low (21%), and its energies to free an H atom 0.48 eV too high (18%). Some of the measured barriers count from H₂ dissolved in the oxide, which could move that first error by 0.1 eV (6%) either way. Those are all in Si, SiGe, SiC or SiO₂, and no other material's, passivant's or step's energy was checked. In 162 cases drawn at random, a wider search from another seed found a top over 0.1 eV lower in r²SCAN for 11, by up to 1.05 eV (65% of its barrier). In 124 cases, VASP's r²SCAN barrier on the same structures differed by 0.01 eV on average (0.9%). A site alone was relaxed once from the clean stack's structure, with no search for lower forms. ", "conventions": "The reaction energy is the end's less the start's. Each is this route's own local minimum, with the reactants or the products side by side, and their lowest form can lie well under it. Atoms keep their numbers in the clean stack, but for added ones and the site's own H, which follow those, and z runs across the layers. Each near atom is given in one periodic image, so a bond may cross the cell's edge. An IAO charge is an atom's charge in our DFT code's intrinsic atomic orbitals.", "bonds_in_HSE06": {"broken": ["H222–H223"], "formed": ["Sn34–H223", "Sn37–H223", "Sn43–H222", "Sn44–H222"]}, "barrier_eV": {"HSE06": 1.13, "HISS": 1.14, "r²SCAN": 1.06, "RPBE": 1.03}, "reverse_barrier_eV": {"HSE06": 0.94, "HISS": 0.94, "r²SCAN": 0.93, "RPBE": 0.82}, "reaction_energy_eV": {"HSE06": 0.19, "HISS": 0.19, "r²SCAN": 0.14, "RPBE": 0.21}, "eV over the neutral site alone and H₂ in the gas": {"start": {"HSE06": -0.1, "HISS": 0.06, "r²SCAN": -0.06, "RPBE": 0.31}, "top": {"HSE06": 1.03, "HISS": 1.2, "r²SCAN": 1.0, "RPBE": 1.34}, "end": {"HSE06": 0.09, "HISS": 0.25, "r²SCAN": 0.08, "RPBE": 0.52}}, "agreement_of_the_functionals": {"spread_of_the_barrier": "0.11 eV, or 10% of HSE06's barrier", "all_give_the_reaction_energy_one_sign": true}, "paths": {"HSE06": {"distance_along_it_angstrom": [0.0, 0.75, 1.52, 3.1, 5.12, 6.76, 8.48], "uncorrected_energy_eV": [0.0, 0.04, 0.03, 0.38, 1.13, 0.35, 0.19], "lengths_angstrom": {"Sn34–H222": [4.57, 4.53, 4.23, 3.86, 2.94, 3.11, 3.11], "Sn34–H223": [4.47, 4.33, 4.18, 3.17, 2.14, 2.04, 1.92], "Sn37–H223": [6.08, 5.71, 5.42, 4.41, 3.02, 2.21, 1.97], "Sn43–H222": [3.44, 3.74, 3.57, 3.21, 2.79, 2.35, 1.96], "Sn44–H222": [3.03, 3.16, 3.32, 2.86, 1.93, 1.86, 2.03], "H222–H223": [0.75, 0.75, 0.75, 0.75, 1.04, 2.3, 2.19]}}, "r²SCAN": {"distance_along_it_angstrom": [0.0, 1.08, 2.03, 3.68, 5.35, 6.84, 8.45], "uncorrected_energy_eV": [0.0, 0.0, 0.07, 0.51, 1.06, 0.38, 0.14], "lengths_angstrom": {"Sn34–H222": [4.54, 4.41, 4.14, 3.68, 2.97, 3.2, 3.13], "Sn34–H223": [4.44, 4.48, 3.85, 3.0, 2.16, 2.0, 1.92], "Sn37–H223": [6.05, 5.62, 5.11, 4.09, 2.99, 2.21, 1.96], "Sn43–H222": [3.45, 3.57, 3.53, 3.12, 2.81, 2.36, 1.97], "Sn44–H222": [3.02, 3.45, 3.39, 2.66, 1.92, 1.86, 2.03], "H222–H223": [0.75, 0.75, 0.75, 0.75, 1.06, 2.27, 2.2]}}}, "hydrogen's_vibrations_in_r²SCAN": {"moving_atoms_with_all_others_held": ["H222", "H223"], "harmonic_modes_per_cm": {"start": [168, 217, 279, 391, 470, 4295], "top": ["541i", 554, 753, 993, 1060, 1236], "end": [578, 595, 699, 838, 1255, 1387], "H₂ in the gas": [4437]}, "zero_point_energy_to_add_eV": {"barrier": {"H": -0.076, "D": -0.054}, "top_over_H₂_in_the_gas": {"H": 0.01, "D": 0.01}, "reverse_barrier": {"H": -0.047, "D": -0.033}, "reaction_energy": {"H": -0.029, "D": -0.021}}}, "rates": {"about": "Estimates as (kT/h) exp(−barrier/kT), with any zero-point term above, and with no entropy or tunnelling. They are for atoms that already lie as at that end, so the supply of a reactant isn't in them. A barrier under 0.15 eV has none, nor has a path with no top between its ends, or an end that is held or that lies over a dip. The isotope ratio is from the harmonic partition functions of the modes above. An error of 0.1 eV is a factor of 18 at 125 °C, and of 6 at 400 °C.", "forward at 125 °C": {"log10_per_second": {"HSE06": -0.4, "HISS": -0.5, "r²SCAN": 0.5, "RPBE": 0.8}, "spread_in_decades": 1.3, "rate_over_that_with_D_for_every_moving_H": 3.9}, "forward at 400 °C": {"log10_per_second": {"HSE06": 5.3, "HISS": 5.2, "r²SCAN": 5.8, "RPBE": 6.0}, "spread_in_decades": 0.8, "rate_over_that_with_D_for_every_moving_H": 2.7}, "reverse at 125 °C": {"log10_per_second": {"HSE06": 1.6, "HISS": 1.6, "r²SCAN": 1.7, "RPBE": 3.1}, "spread_in_decades": 1.5, "rate_over_that_with_D_for_every_moving_H": 1.7}, "reverse at 400 °C": {"log10_per_second": {"HSE06": 6.5, "HISS": 6.5, "r²SCAN": 6.5, "RPBE": 7.4}, "spread_in_decades": 0.9, "rate_over_that_with_D_for_every_moving_H": 1.5}}, "electrons_in_HSE06": {"gap of SnO, eV": 0.24, "start": {"iao_charges": {"H222": 0.03, "H223": -0.01, "Sn43": 0.64, "Sn34": 0.48, "Sn37": 0.72, "Sn44": 0.75}, "localised orbitals over the valence edge of SnO": [{"eV": -0.46, "spin": "both", "filling": 1.0, "largest_shares": {"Sn34": 0.12, "Sn43": 0.09, "Sn44": 0.05, "Sn37": 0.04}}, {"eV": -0.09, "spin": "both", "filling": 1.0, "largest_shares": {"Sn34": 0.1, "Sn43": 0.1, "Sn44": 0.06, "Sn37": 0.04}}, {"eV": 1.67, "spin": "both", "filling": 0.0, "largest_shares": {"Sn37": 0.1, "Sn44": 0.06, "Sn43": 0.04, "Sn34": 0.04}}]}, "top": {"iao_charges": {"H222": -0.13, "H223": -0.05, "Sn43": 0.81, "Sn34": 0.54, "Sn37": 0.77, "Sn44": 0.75}, "localised orbitals over the valence edge of SnO": [{"eV": -0.07, "spin": "both", "filling": 1.0, "largest_shares": {"Sn34": 0.08, "Sn44": 0.07, "H222": 0.07, "H223": 0.07}}]}, "end": {"iao_charges": {"H222": -0.23, "H223": -0.22, "Sn43": 0.8, "Sn34": 0.71, "Sn37": 0.73, "Sn44": 0.81}, "localised orbitals over the valence edge of SnO": [{"eV": -1.79, "spin": "both", "filling": 1.0, "largest_shares": {"Sn44": 0.06, "Sn43": 0.05, "Sn34": 0.05, "Sn29": 0.04}}, {"eV": 1.86, "spin": "both", "filling": 0.0, "largest_shares": {"Sn34": 0.05, "Sn37": 0.05, "H223": 0.03, "Sn44": 0.03}}]}}, "ends_in_HSE06": {"start": [{"atom": "H222", "bonds_angstrom": {"H223": 0.748}}, {"atom": "H223", "bonds_angstrom": {"H222": 0.748}}, {"atom": "Sn43", "bonds_angstrom": {"O84": 2.197, "O96": 2.265, "O94": 2.353}, "bond_angles_degrees": [71.0, 72.7, 118.4]}, {"atom": "Sn34", "bonds_angstrom": {"O88": 2.273, "O96": 2.276, "O83": 2.31}, "bond_angles_degrees": [71.8, 73.5, 125.5]}, {"atom": "Sn37", "bonds_angstrom": {"O86": 2.145, "O84": 2.188, "O68": 2.203}, "bond_angles_degrees": [75.4, 76.7, 112.3]}, {"atom": "Sn44", "bonds_angstrom": {"O86": 2.172, "O83": 2.187, "O87": 2.242}, "bond_angles_degrees": [74.4, 75.2, 112.4]}], "end": [{"atom": "H222", "bonds_angstrom": {"Sn43": 1.961, "Sn44": 2.026}, "bond_angles_degrees": [173.6]}, {"atom": "H223", "bonds_angstrom": {"Sn34": 1.923, "Sn37": 1.965}, "bond_angles_degrees": [160.1]}, {"atom": "Sn43", "bonds_angstrom": {"H222": 1.961, "O84": 2.179, "O96": 2.255, "O94": 2.407}, "bond_angles_degrees": [71.6, 72.5, 84.6, 86.3, 106.8, 141.1]}, {"atom": "Sn34", "bonds_angstrom": {"H223": 1.923, "O88": 2.24, "O96": 2.245, "O83": 2.249}, "bond_angles_degrees": [73.8, 75.2, 80.2, 81.9, 112.8, 134.8]}, {"atom": "Sn37", "bonds_angstrom": {"H223": 1.965, "O86": 2.181, "O84": 2.217, "O68": 2.233}, "bond_angles_degrees": [75.6, 76.3, 79.5, 79.6, 108.1, 137.6]}, {"atom": "Sn44", "bonds_angstrom": {"H222": 2.026, "O86": 2.187, "O83": 2.208, "O87": 2.327}, "bond_angles_degrees": [74.2, 74.3, 82.9, 84.7, 103.7, 143.8]}]}, "near_atoms_in_HSE06_angstrom": {"start": {"H223": [0.75, -1.18, 2.49], "H222": [0.11, -0.8, 2.56], "Sn34": [0.72, -0.87, -1.97], "Sn43": [0.84, 1.59, 0.19], "O83": [-0.68, -2.33, -0.88], "Sn44": [-1.86, -0.88, 0.25], "O86": [-2.98, 0.46, -1.04], "O96": [2.35, 0.39, -0.99], "O88": [2.0, -2.3, -0.76], "Sn37": [-1.76, 1.82, -2.17], "O84": [-0.45, 3.01, -0.89], "Sn45": [0.67, -3.64, 0.31], "Sn41": [3.53, -0.91, 0.27], "O94": [2.25, 3.07, -0.97], "O87": [-3.36, -2.19, -0.78], "O68": [-3.12, 3.15, -1.06], "Sn47": [-4.36, 1.75, 0.14], "Sn39": [-2.02, -3.62, -1.98], "O200": [-0.51, 1.29, 4.38], "Sn33": [3.62, 1.73, -2.1], "Sn46": [-1.91, 4.4, 0.3], "O206": [2.32, 0.24, 4.32], "Sn27": [0.91, 1.81, -4.53], "Sn28": [-1.9, -0.89, -4.52], "Sn36": [0.76, 4.41, -2.04], "Al139": [0.64, 0.24, 5.09], "Sn35": [3.31, -3.53, -2.03], "Sn38": [-4.55, -0.94, -2.09], "O169": [2.55, -2.69, 4.01], "O156": [0.38, -1.5, 5.41], "Sn25": [3.45, -0.83, -4.51], "Sn29": [0.68, -3.53, -4.49], "Al104": [3.36, -1.22, 4.6], "Al145": [1.0, -3.25, 4.89], "Sn31": [-4.46, 1.86, -4.53], "Sn30": [-1.88, 4.48, -4.52]}, "top, those over 0.1 Å from the start": {"H223": [0.0, 0.0, 0.0], "H222": [-0.35, -0.43, 0.88], "Sn34": [0.73, -0.87, -1.82], "Sn43": [1.19, 1.82, 0.28], "O83": [-0.76, -2.31, -0.73], "Sn44": [-2.09, -1.25, 0.74], "O86": [-2.52, 0.41, -0.48], "O96": [2.57, 0.49, -0.9], "O88": [1.95, -2.21, -0.64], "Sn37": [-1.63, 1.66, -1.93], "O84": [-0.33, 2.98, -0.82], "Sn45": [0.65, -3.6, 0.42], "O94": [2.33, 3.18, -1.0], "O87": [-3.47, -2.36, -0.94], "O68": [-3.05, 3.01, -0.99], "Sn47": [-4.16, 1.62, 0.28], "Sn33": [3.84, 1.76, -2.06], "Sn46": [-1.86, 4.36, 0.39], "Sn38": [-4.64, -1.08, -2.17]}, "end, those over 0.1 Å from the start": {"H223": [-0.43, 0.42, -1.78], "H222": [-0.42, 0.36, 0.42], "Sn34": [0.83, -1.0, -2.09], "Sn43": [0.95, 1.76, 0.47], "O83": [-0.64, -2.15, -0.82], "Sn44": [-1.96, -0.96, 0.48], "O86": [-2.94, 0.43, -0.9], "O96": [2.11, 0.39, -0.88], "O84": [-0.39, 2.92, -0.8], "O68": [-3.1, 3.15, -0.95]}}, "other_routes_in_r²SCAN": ["Its top lies 0.05 eV over the given one's."], "run_times": ["r²SCAN relaxation in our DFT code (221 atoms): 80 s on 16 vCPUs (AMD EPYC).", "r²SCAN single point with a search for lower states in our DFT code, 5 runs (220 to 222 atoms): 106 to 361 s each on 16 vCPUs (AMD EPYC, AMD EPYC 9755, Intel Xeon).", "sketches of the reaction's routes from a model of springs: 5 s on 2 vCPUs (AMD EPYC).", "searches for saddles and their ends with a learned potential, and not DFT (222 atoms): 46 s on one shared H100.", "r²SCAN single point in our DFT code, 2 runs (222 atoms): 71 to 93 s each on 16 vCPUs (AMD EPYC 9755, Intel Xeon).", "r²SCAN relaxation of a reaction's end in our DFT code, 5 runs (220 to 222 atoms): 103 to 227 s each on 16 vCPUs (AMD EPYC, AMD EPYC 9755, Intel Xeon).", "r²SCAN elastic band in our DFT code, 2 runs (222 atoms): 1,533 to 1,859 s each on 16 vCPUs (AMD EPYC, AMD EPYC 9755).", "HSE06 relaxation in our DFT code (221 atoms): 338 s on 16 vCPUs (AMD EPYC).", "HSE06 single point with a search for lower states in our DFT code (221 atoms): 36 s on one H200.", "HSE06 relaxation of a reaction's end in our DFT code, 3 runs (220 to 222 atoms): 474 to 690 s each on 16 vCPUs (AMD EPYC, Intel Xeon).", "HSE06 elastic band in our DFT code (222 atoms): 5,452 s on 32 vCPUs (Intel Xeon).", "HSE06 single point with a search for lower states in our DFT code, 4 runs (220 to 222 atoms): 665 to 1,881 s each on 32 vCPUs (AMD EPYC, Intel Xeon).", "HISS single point with a search for lower states in our DFT code, 4 runs (220 to 222 atoms): 722 to 1,614 s each on 32 vCPUs (AMD EPYC, Intel Xeon).", "HISS single point with a search for lower states in our DFT code (221 atoms): 60 s on one H200.", "RPBE single point with a search for lower states in our DFT code, 5 runs (220 to 222 atoms): 90 to 279 s each on 16 vCPUs (AMD EPYC, Intel Xeon).", "r²SCAN displacements of hydrogen in our DFT code, 3 runs (222 atoms): 386 to 922 s each on 16 vCPUs (AMD EPYC, Intel Xeon)."]}